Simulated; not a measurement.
{"formula": "Pt5AlSn", "space_group": "P4/mmm", "property": "relaxed structure and formation energy", "method": {"name": "r²SCAN", "program": "our DFT code", "known_error": "On alloys and other crystals with few anions or none in our tests, it missed measured formation enthalpies by 0.05 eV per atom and volumes by 1.5% on average. Its competing phases and elements may have used any of our builds. Put on one zero, their energies agreed within 0.13 meV per atom in nine of ten, but about one magnetic run in fifty ended in another state."}, "notes": ["The values with spin–orbit coupling rest on a further run, with no atom moved. All the others leave it out. In our tests on six compounds, our DFT code and VASP differed by 0.01 eV per atom on average in the coupling's effect on the formation energy.", "The hull is built from a list of measured and predicted phases of these elements, in the same method. Most of those were relaxed by a learned potential and then loosely by DFT, which in a few left the potential's cell as it was.", "In our tests the cohesive energies of 22 transition metals missed by 0.4 eV per atom on average, and a compound carries its elements' errors in proportion.", "The states at the Fermi level are averaged over about 0.1 eV.", "A label such as Pt1 counts that element's sites, in the structure's order.", "The formation energy is relative to fcc Pt, fcc Al and grey Sn.", "Our list of phases has no other structure of this formula, so none was compared.", "r²SCAN puts grey tin, the reference for Sn, about 0.1 eV per atom too far below white tin, the metal (against the real difference in Mehl et al., arXiv:2010.07168). So a metal's formation energy can be about 0.1 eV too high for each Sn atom, as our fit to measured intermetallics also finds, with a wide scatter. That changes its energy above the hull only where elemental Sn is a competing phase."], "values": {"formation_energy_eV_per_atom": -0.576, "energy_above_hull_meV_per_atom": 44, "cohesive_energy_eV_per_atom": 5.61, "band_gap_eV": 0.0, "states_at_fermi_level_per_eV_per_atom": 0.43, "unenhanced_sommerfeld_coefficient_mJ_per_K2_per_mol_of_atoms": 1.02, "density_g_per_cm3": 15.92, "volume_Å3_per_atom": 16.71, "magnetic_order": "none", "formation_energy_with_spin_orbit_eV_per_atom": -0.54, "band_gap_with_spin_orbit_eV": 0.0, "states_at_fermi_level_with_spin_orbit_per_eV_per_atom": 0.45, "dimensions_of_bonding": 3, "is_polar": false, "nearest_neighbours_Å": {"Pt–Al": 2.73, "Pt–Pt": 2.73, "Pt–Sn": 2.73}, "neighbours": {"Pt1": "8 Pt at 2.73 Å and 4 Al at 2.78 Å [cuboctahedron]", "Pt2": "2 Sn at 2.73 Å, 6 Pt (2 at 2.73 and 4 at 2.78 Å) and 2 Al at 2.73 Å", "Al": "12 Pt (8 at 2.73 and 4 at 2.78 Å) [cuboctahedron]", "Sn": "8 Pt at 2.73 Å [distorted cube]"}, "shortest_distances_of_other_pairs_Å": {"Al–Al": 3.93, "Sn–Sn": 3.93}, "lowest_mixture_of_other_formulas": [{"formula": "Pt3Al", "space_group": "P4/mbm", "share_of_atoms": 0.429, "formation_energy_eV_per_atom": -0.736, "structure_is_from": "the Materials Project"}, {"formula": "Pt9AlSn2", "space_group": "P4/mmm", "share_of_atoms": 0.429, "formation_energy_eV_per_atom": -0.508, "structure_is_from": "Alexandria"}, {"formula": "PtSn", "space_group": "P6_3/mmc", "share_of_atoms": 0.143, "formation_energy_eV_per_atom": -0.607, "structure_is_from": "the Materials Project"}], "energy_above_that_mixture_meV_per_atom": 44}, "structure": {"cell": {"a": 3.93, "c": 7.573}, "sites": [["Pt", "1a", 0, 0, 0], ["Pt", "4i", 0, 0.5, 0.2506], ["Al", "1c", 0.5, 0.5, 0], ["Sn", "1b", 0, 0, 0.5]], "relaxed_in": "r²SCAN", "before_relaxation": {"source": "a guess, made by putting other elements into a known structure and scaling its cell", "space_group": "P4/mmm", "cell": {"a": 4.056, "c": 7.277}, "sites": [["Pt", "1a", 0, 0, 0], ["Pt", "4i", 0, 0.5, 0.2741], ["Al", "1c", 0.5, 0.5, 0], ["Sn", "1b", 0, 0, 0.5]]}}, "notes_on_the_results": {"notes": ["DFT reaches this structure both by itself and after a learned potential has taken the relaxation's first steps. No distortion of lower symmetry was looked for, except any that an order of spins or orbitals brings, so the crystal may be unstable against one.", "No lower state came from starting with parallel spins."]}, "run_times": {"relaxation_and_ground_state": ["The learned potential PET-MAD, first guess at the structure, which DFT may not use (7 atoms): 15 s on 4 vCPUs (AMD EPYC).", "Our DFT code, r²SCAN single point, 6 runs (7 atoms): from 7 s (294 k-points, light settings) to 13 s (810 k-points) on 4 vCPUs (AMD EPYC), summing to 59 s.", "Our DFT code, r²SCAN relaxation, 2 runs (7 atoms): 11 s (128 k-points, 5 steps) and 14 s (384 k-points, 4 steps) on 4 vCPUs (AMD EPYC).", "Our DFT code, r²SCAN single point with band energies (7 atoms, 384 k-points, bands at 175 k-points): 15 s on 4 vCPUs (AMD EPYC).", "Our DFT code, r²SCAN single point with density of states (7 atoms, 144 k-points, 1,152-point k-mesh for the density of states): 15 s on 4 vCPUs (AMD EPYC).", "Our DFT code, r²SCAN+SOC single point with density of states (7 atoms, 144 k-points, 1,152-point k-mesh for the density of states): 14 s on 16 vCPUs (AMD EPYC).", "Together these used 12 vCPU-minutes."]}}